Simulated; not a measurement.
{"formula": "Ba3GdFe2O9", "space_group": "P3m1", "property": "magnetic ordering temperature, exchange couplings and magnons", "method": {"name": "r²SCAN linear response, with a classical Monte Carlo", "program": "The DFT code and UppASD 6.0.2"}, "notes": ["These values belong to the calculated collinear order, which may well not be the real one, and another order would have others.", "The spins are turned slightly, with all the electrons free to relax, and the energy is mapped on E = −Σ J e·e over pairs of unit vectors, so a positive J favours parallel spins.", "The response leaves out the U with which the crystal was relaxed.", "The model leaves out anisotropy, which can hold a collinear order against a small gain.", "The Curie–Weiss temperature is much rougher than an ordering temperature, and can have the wrong sign where couplings compete.", "A coupling's neighbours are the number of such pairs that an atom of its first site has, on average.", "An element's sites are numbered as they come in the structure.", "The remaining notes are on the crystal's structure and ground state.", "In our tests on oxides, the gap in r²SCAN with a U missed measured ones by 0.5 eV on average, and was about as often too wide as too narrow.", "r²SCAN+U can choose the wrong magnetic order, or give one to a crystal that really has none."], "caution": "Some of these results are doubtful; see the notes after them.", "values": {"curie_temperature_K": null, "mean_field_temperature_K": null, "curie_weiss_temperature_K": -38, "model_keeps_the_order": false, "magnon_bandwidth_meV": null, "mean_spins_with_what_they_induce_μB": {"Gd1": 6.95, "Gd2": 6.95, "Fe4": 4.51, "Fe2": 3.28, "Fe1": 2.9, "Fe3": 2.79}, "chief_couplings": [{"pair": "Fe2–Fe1", "distance_Å": 2.6, "neighbours": 1, "spins": "opposed", "J_meV": -16.2}, {"pair": "Fe4–Fe3", "distance_Å": 2.65, "neighbours": 1, "spins": "opposed", "J_meV": -57.3}, {"pair": "Gd2–Fe4", "distance_Å": 4.07, "neighbours": 3, "spins": "parallel", "J_meV": 2.6}, {"pair": "Gd1–Fe3", "distance_Å": 4.07, "neighbours": 3, "spins": "opposed", "J_meV": -3.0}, {"pair": "Gd2–Fe2", "distance_Å": 4.09, "neighbours": 3, "spins": "parallel", "J_meV": 1.4}, {"pair": "Gd1–Fe1", "distance_Å": 4.09, "neighbours": 3, "spins": "opposed", "J_meV": -3.9}, {"pair": "Fe4–Fe2", "distance_Å": 5.7, "neighbours": 3, "spins": "parallel", "J_meV": -3.0}, {"pair": "Fe4–Fe2", "distance_Å": 8.16, "neighbours": 3, "spins": "parallel", "J_meV": 10.7}]}, "structure": {"cell": {"a": 5.84, "c": 14.449}, "sites": [["Ba", "1a", 0, 0, 0], ["Ba", "1a", 0, 0, 0.4988], ["Ba", "1b", "1/3", "2/3", 0.1508], ["Ba", "1b", "1/3", "2/3", 0.8541], ["Ba", "1c", "2/3", "1/3", 0.3417], ["Ba", "1c", "2/3", "1/3", 0.6595], ["Gd", "1a", 0, 0, 0.2484], ["Gd", "1a", 0, 0, 0.7495], ["Fe", "1b", "1/3", "2/3", 0.409], ["Fe", "1b", "1/3", "2/3", 0.5891], ["Fe", "1c", "2/3", "1/3", 0.0905], ["Fe", "1c", "2/3", "1/3", 0.907], ["O", "3d", 0.1797, 0.8203, 0.6554], ["O", "3d", 0.1807, 0.8193, 0.3423], ["O", "3d", 0.4763, 0.5237, 0.4963], ["O", "3d", 0.5202, 0.4798, 0.0102], ["O", "3d", 0.8187, 0.1813, 0.1637], ["O", "3d", 0.8269, 0.1731, 0.8383]], "relaxed_in": "r²SCAN+U (U = 2.5 eV on Fe)", "starting_structure": "a guess, made by putting other elements into another crystal's structure, and relaxing or resizing it with learned potentials"}, "ground_state": {"method": "r²SCAN+U", "program": "dft", "energy_above_hull_meV_per_atom": 11, "magnetic_order": "ferrimagnetic", "kind_of_order_is_decided_in_this_method": null}, "notes_on_the_results": {"notes": ["In this calculation it is an insulator, with a gap of 0.15 eV. That is judged on a k-mesh, between whose points so narrow a gap may close. The moments on O6 (0.14 μB), O1 (0.12 μB) and O2 (0.13 μB) count as induced, and not as spins. Induced moments are by Hirshfeld's partitioning.", "All of one atom's couplings add up to: Gd1 +21.5, Gd2 +13.6, Fe4 +85.7, Fe2 +39.4, Fe1 +22.9, Fe3 +58.4 meV. In such a sum each counts as positive where it favours this order. The model fades them out between 7 and 14 Å, and each sum is of the faded ones, though the chief couplings are given whole. In the model, parallel spins lie 32 meV per spin above this order, with the structure held.", "Cooled in UppASD, the model ends in a spiral or canted state, 0.58 meV per spin below this order. That gain is 2.8% of the cooled state's energy. In that state the Gd1–Fe3 pairs at 4.07 Å that are opposed in this order have a mean cosine of −0.65, and the Fe4–Fe2 pairs at 5.70 Å that are parallel in this order have a mean cosine of +0.10.", "In a classical Monte Carlo (UppASD) the cooled state orders at 72 K, against 262 K in mean field. Since that state isn't the collinear order that was calculated, neither of its temperatures is given as a value. In a ferrimagnet the Curie–Weiss temperature describes only the susceptibility far above the transition, and says little about the transition itself.", "The response is on a k-mesh of 72 points, with a smearing of 0.05 eV. The DFT code warned that this smearing is too wide for a gap on that mesh, so the couplings may be far from those at 0 K.", "With the same couplings, quantum spins that all had one S would have mean-field and Curie–Weiss temperatures (S + 1)/S times as large as these classical ones. But the model's moments differ in size, and if the real spins do too, no such factor holds.", "For Cr, Mn, Fe and Ni, r²SCAN's couplings are usually too strong (judging by Alaei et al., arXiv:2504.15764). Classical spins order too low, which partly hides that in the temperature.", "The remaining notes are on the crystal's structure and ground state.", "Whether the kind of order is decided isn't given, since it didn't pass our checks.", "The crystal's relaxation began in space group P6_3/mmc with 30 atoms in the primitive cell, and didn't keep that symmetry.", "Against the structure on which the magnetic orders were first compared, the lowest one's relaxation shifts atoms by up to 0.14 Å."]}, "run_times": {"this_property": ["r²SCAN single point (30 atoms, 50 k-points, spin-polarised, light settings): 3.3 min on 16 vCPUs (Intel Xeon).", "r²SCAN single point with exchange couplings (30 atoms, 72 k-points, spin-polarised): 4.8 min on 16 vCPUs (Intel Xeon).", "UppASD, classical Heisenberg Monte Carlo temperature scan with the model's ground state (6 spins and 480 couplings per cell, supercells of some thousands of spins): 3.0 min on 2 vCPUs (Intel Xeon).", "Together these used 2.3 vCPU-hours."]}}